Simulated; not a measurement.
{"step": "CH3N(CH2)CHCH(O)N(CH3)CH3* → CH3N(CH)CHCH(O)N(CH3)CH3* + H*", "face": "Co(0001)", "about": "Part of a network of reactions for the thermal atomic layer deposition of Co on itself. The slab was cut from the crystal at rev-vdW-DF2's lattice (a = 2.478, c = 4.003 Å), and is 6.0 Å thick, with its lowest 50% of atoms held. It's a magnet in rev-vdW-DF2, with up to 1.7 μB on an atom, and the learned potentials that proposed its structures take no spin. In rev-vdW-DF2's tests of this slab with Cl, CO and an adatom, a finer k-mesh than the energies' moved an energy of adsorption by up to 0.02 eV (1.2%), a wider cell (where the site was the same) by 0.01 eV (0.7%), and more held layers by 0.02 eV (0.9%), where the percentages are of those energies' mean size. r²SCAN+rVV10 makes the clean slab a stronger magnet than rev-vdW-DF2 does (1.80 μB an atom against 1.67), and can stand apart on it: counted from CH₄ and H₂, it puts a C atom 0.67 eV higher, against at most 0.13 on the pure metals without spin.", "method": "Plane-wave PAW DFT in our DFT code. rev-vdW-DF2 made the structures and vibrations, from starts that learned potentials proposed, and r²SCAN+rVV10, optB88-vdW and RPBE are single points on those structures. optB88-vdW is close kin to rev-vdW-DF2, so their agreement shows little, and RPBE has no dispersion, so it binds large fragments too weakly. A star marks what is adsorbed. Each fragment is alone in its cell on a clean face, where a film that grows is crowded and rough. Energies are electronic, with no zero-point energy unless they say so. The slab is Co64, with its lowest 32 atoms held, in a cell of 0.85 nm² by 22.5 Å, with a dipole correction. Its k-mesh is 2×2 shifted for structures and 3×3 shifted for energies, which are extrapolated from a Gaussian smearing of 0.2 eV. Each energy had a search for lower electronic states. rev-vdW-DF2's also tested for a magnet, and the other methods have spin only where it found one. Wavenumbers are with the slab held still, so by the reduced mass the stretch of a bond to one of its atoms is too low, by up to about half where that atom is much the lighter. Reactants and products are each at their lowest found, and apart, from runs that aren't among those timed here. Atoms count as bonded within 1.22 times the sum of their covalent radii plus 0.1 Å, and hollows of different stacking aren't told apart.", "search": "The learned potential PET-MAD began 18 scans and 40 guesses with the bonds half made, and refined the lowest, which it also tried at 24 other places. Another learned potential climbed from 32 copies of the lowest tops. DFT tried 2 of the lowest paths, and a lower one may exist. Moves between sites and conformers are taken to be faster than the step. One calculator jumped between all these structures, which is the likely cause of any warning on its trajectory's energy.", "known_errors": ["Against 15 barriers of small molecules on Ru, Rh, Ir and NiAl, derived from measurements (three are those of functionals that match molecular beams, one of them RPBE), the mean absolute error was 0.41 eV (46% of the mean size) in rev-vdW-DF2, 0.50 (55%) in r²SCAN+rVV10, 0.35 (39%) in optB88-vdW and 0.16 (18%) in RPBE. On average rev-vdW-DF2 put the 7 from the gas 0.56 eV (77%) too low, the 5 splittings on the surface 0.29 eV (31%) too low and the 3 recombinations 0.28 eV (22%) too high. In rev-vdW-DF2, 29 differences between them of over 0.2 eV (0.87 on average) were 58% off, and 86% had the right sign. So rev-vdW-DF2 missed our pass mark (0.2 eV and 25%, with differences under 50% off and 85% right in sign). RPBE met it. Trends between faces are barely tested. No measured case had a halogen, a precursor or a large ligand, or was on Mo or a silicide.", "A random 162 steps were searched again on PET-MAD alone, about three times as hard and from another seed. In rev-vdW-DF2 its top was over 0.1 eV lower (about 14% of a typical barrier) in 24, and that much higher in 11. Only 10 of the lower ones were converged saddles that lead to the products, and those were at most 0.5 eV lower.", "As a test of the program alone, VASP made r²SCAN+rVV10 single points on the same structures for 1099 steps of smaller fragments without spin. Its barriers differed from our DFT code's by a mean 0.004 eV (0.6% of their mean size), and by at most 0.03."], "outcome": "The top is a saddle that was converged on DFT's forces, with a negative curvature along its mode. DFT relaxations from its two sides gave the structures before and after it. Those could stop at 0.05 eV/Å, so either may be a shelf and no true minimum.", "top_above_the_reactants_eV": {"rev-vdW-DF2": 0.39, "r²SCAN+rVV10": 0.47, "optB88-vdW": 0.44, "RPBE": 0.45, "range": "0.08 eV, 18% of their mean size (0.08 eV without RPBE)"}, "reaction_energy_eV": {"rev-vdW-DF2": -0.24, "r²SCAN+rVV10": -0.25, "optB88-vdW": -0.19, "RPBE": -0.19, "range": "0.06 eV, 28% of their mean size (0.06 eV without RPBE)", "signs": "agree"}, "rates": {"about": "By transition-state theory, at kT/h over the highest in free energy of the top and the two sides, with no tunnelling, diffusion or count of equivalent paths. Where two fragments meet, a constant is per site, and is to be multiplied by both coverages. The adsorbate's atoms vibrate harmonically on a rigid slab, with imaginary modes and those under 50 cm⁻¹ raised to that, which understates the entropy of what is loosely bound.", "°C": [200, 300, 400], "forward": {"rev-vdW-DF2_zero_point_change_to_the_top_eV": -0.12, "rev-vdW-DF2_prefactor_over_the_top_at_300_°C_per_s": "7.4e+12", "log10_rate_constant_per_s": {"rev-vdW-DF2": [10.0, 10.5, 10.9], "r²SCAN+rVV10": [9.1, 9.8, 10.3], "optB88-vdW": [9.4, 10.1, 10.5], "RPBE": [9.4, 10.1, 10.5], "range": [0.9, 0.7, 0.6], "range_without_RPBE": [0.9, 0.7, 0.6]}}, "backward": {"rev-vdW-DF2_zero_point_change_to_the_top_eV": -0.01, "rev-vdW-DF2_prefactor_over_the_top_at_300_°C_per_s": "1.0e+13", "log10_rate_constant_per_s": {"rev-vdW-DF2": [6.4, 7.6, 8.4], "r²SCAN+rVV10": [5.4, 6.8, 7.8], "optB88-vdW": [6.3, 7.5, 8.4], "RPBE": [6.3, 7.5, 8.4], "range": [1.0, 0.8, 0.6], "range_without_RPBE": [1.0, 0.8, 0.6]}}}, "in_rev-vdW-DF2": {"apart": {"CH3N(CH2)CHCH(O)N(CH3)CH3*": "C to 3 Co; N to 1 Co (×2); C to 1 Co; O to 1 Co", "CH3N(CH)CHCH(O)N(CH3)CH3*": "C to 3 Co; N to 1 Co (×2); C to 1 Co; O to 1 Co", "H*": "H to 3 Co"}, "along_the_path": {"before": {"eV_against_the_top_on_the_structures_mesh": -0.4, "parting_C1–H3_Å": 1.13, "bonded": "C to 3 Co; N to 1 Co (×2); C to 1 Co; O to 1 Co"}, "top": {"eV_against_the_top_on_the_structures_mesh": 0.0, "parting_C1–H3_Å": 1.62, "bonded": "C to 3 Co; H to 1 Co; N to 1 Co (×2); C to 1 Co; O to 1 Co"}, "after": {"eV_against_the_top_on_the_structures_mesh": -0.5, "parting_C1–H3_Å": 2.74, "bonded": "C to 3 Co; H to 3 Co; N to 1 Co (×2); C to 1 Co; O to 1 Co"}}, "at_the_top": {"bonds_to_the_slab_Å": {"C1–Co(s)": [1.88, 2.06, 2.19], "H3–Co(s)": [1.53], "N4–Co(s)": [2.05], "C9–Co(s)": [2.0], "O13–Co(s)": [1.91], "N14–Co(s)": [2.15]}, "own_bonds_Å": {"C1–N4": 1.42, "N4–C5": 1.48, "N4–C9": 1.48, "C9–C11": 1.53, "C11–O13": 1.37, "C11–N14": 1.52, "N14–C15": 1.48, "N14–C19": 1.48}, "bader_charge_e": -1.05, "bader_charges_e": {"C1": 0.01, "N4": -1.0, "C5": 0.29, "C9": 0.12, "C11": 0.83, "O13": -1.07, "N14": -0.91, "C15": 0.28, "C19": 0.28}, "work_function_eV": {"clean": 5.21, "with_it": 3.6}, "d_band_centre_of_the_bonded_atoms_when_clean_eV": -1.39, "moment_of_the_cell_μB": {"clean": 106.89, "with_it": 104.67}, "largest_move_of_a_slab_atom_Å": 0.14, "wavenumbers_cm-1": "831i 83 102 119 167 182 206 226 266 274 284 310 326 337 376 381 408 437 451 482 497 547 629 688 794 830 861 898 901 962 997 1040 1064 1074 1089 1106 1134 1155 1201 1217 1254 1272 1276 1302 1367 1381 1395 1412 1419 1421 1432 1444 1456 1767 2721 2828 2869 2876 2895 2915 2961 2972 3003 3009 3018 3047", "structure_Å": "C1 0.00 0.00 1.48; H2 -0.76 0.52 2.10; H3 1.21 1.07 1.56; N4 0.34 -1.26 2.04; C5 -0.46 -1.70 3.20; H6 -0.03 -1.30 4.13; H7 -1.49 -1.34 3.07; H8 -0.47 -2.80 3.22; C9 1.77 -1.63 1.97; H10 2.34 -0.87 2.54; C11 1.97 -3.05 2.51; H12 1.84 -3.07 3.63; O13 1.09 -3.94 1.95; N14 3.39 -3.51 2.27; C15 3.56 -4.83 2.92; H16 4.56 -5.22 2.67; H17 2.79 -5.52 2.55; H18 3.46 -4.73 4.02; C19 4.36 -2.58 2.90; H20 5.37 -3.00 2.79; H21 4.35 -1.60 2.40; H22 4.14 -2.46 3.97; Co(s) -0.25 -1.50 0.09; Co(s) -1.48 0.64 0.00; Co(s) 1.02 0.72 0.08; Co(s) 2.27 -1.50 0.04; Co(s) 0.99 -3.71 0.06; Co(s) 3.54 -3.64 0.13"}}, "run_times": ["a search for a fragment's poses with the learned potential PET-MAD (86 atoms): 1,006 s on 16 vCPUs (AMD EPYC).", "a search for a step's saddles with the learned potential PET-MAD (86 atoms): 1,350 s on 16 vCPUs (AMD EPYC).", "rev-vdW-DF2 search for a saddle and its ends in our DFT code, with the learned potential PET-MAD choosing the steps (86 atoms): 877 s on 16 vCPUs (AMD EPYC).", "rev-vdW-DF2 relaxation of a slab in our DFT code (64 atoms): 82 s on 16 vCPUs (Intel Xeon).", "rev-vdW-DF2 single point on a slab in our DFT code, with a search for lower electronic states, 3 runs (64 to 86 atoms): 138 to 294 s each on 16 vCPUs (AMD EPYC, Intel Xeon).", "r²SCAN+rVV10 single point on a slab in our DFT code, with a search for lower electronic states, 2 runs (64 to 86 atoms): 241 to 443 s each on 16 vCPUs (AMD EPYC, Intel Xeon).", "optB88-vdW single point on a slab in our DFT code, with a search for lower electronic states, 2 runs (64 to 86 atoms): 201 to 277 s each on 16 vCPUs (AMD EPYC, Intel Xeon).", "RPBE single point on a slab in our DFT code, with a search for lower electronic states, 2 runs (64 to 86 atoms): 124 to 526 s each on 16 vCPUs (AMD EPYC, Intel Xeon).", "searches for saddles and their ends with a learned potential, and not DFT (86 atoms): 17 s on one shared H100.", "rev-vdW-DF2 force constants of an adsorbate by finite differences in our DFT code, 4 runs (86 atoms): 781 to 1,092 s each on 16 vCPUs (AMD EPYC, Intel Xeon)."]}